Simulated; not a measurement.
{"formula": "Mg6PtAg", "space_group": "R-3m", "property": "plasma frequency and Fermi velocity", "method": {"name": "r²SCAN", "program": "The DFT code and BoltzTraP2 26.3.1", "known_error": "In our tests on 28 metals, its plasma frequencies missed the measured ones by 13% in the median and were mostly too high, most of all in the magnets Fe and FeSn, at 1.7 and 2.6 times the measured."}, "notes": ["BoltzTraP2 interpolated the bands from 396 irreducible k-points. The sums over the Fermi surface are at 300 K, without spin–orbit coupling. The plasma frequency is Drude's, unscreened. All electrons are taken to have one mean free path λ, which isn't calculated. Correlations that make electrons heavier are left out."], "values": {"plasma_frequency_eV": 6.92, "rms_fermi_velocity_1e5_m_per_s": 10.9, "resistivity_times_mean_free_path_1e-16_ohm_m2": 11.4, "lowest_plasma_frequency_eV": 6.7, "highest_plasma_frequency_eV": 7.03, "resistivity_times_mean_free_path_along_best_axis_1e-16_ohm_m2": 11.0, "resistivity_times_mean_free_path_along_worst_axis_1e-16_ohm_m2": 12.3}, "structure": {"cell": {"a": 4.696, "c": 23.092}, "sites": [["Mg", "6c", 0, 0, 0.1221], ["Mg", "6c", 0, 0, 0.2513], ["Mg", "6c", 0, 0, 0.3723], ["Pt", "3a", 0, 0, 0], ["Ag", "3b", 0, 0, 0.5]], "relaxed_in": "r²SCAN", "starting_structure": "a calculated one from the Alexandria database"}, "ground_state": {"method": "r²SCAN", "program": "dft", "energy_above_hull_meV_per_atom": 70, "magnetic_order": "none"}, "notes_on_the_results": {"notes": ["The plasma frequency is 7.03 eV in the ab plane and 6.70 along c, with a root mean square of 6.92. On their own k-mesh, these sums have 0.28 states per eV and atom at the Fermi level.", "The resistivity times λ is 11.0 × 10⁻¹⁶ Ω m² in the ab plane and 12.3 along c, with a harmonic mean of 11.4."]}, "run_times": {"this_property": ["r²SCAN single point with band energies, 2 runs (8 atoms, 338 k-points): 7 s (bands at 58 k-points) and 9 s (bands at 144 k-points) on 4 vCPUs (AMD EPYC).", "r²SCAN single point with band energies, 3 runs (8 atoms, 338 k-points): from 8 s (bands at 320 k-points) to 18 s (bands at 396 k-points) on 16 vCPUs, summing to 37 s.", "BoltzTraP2, band interpolation and Boltzmann transport, 3 runs (8 atoms, 5 bands): from 11 s (396 irreducible k-points) to 15 s (144 irreducible k-points) on 4 vCPUs (AMD EPYC), summing to 40 s.", "Together these used 14 vCPU-minutes."]}}